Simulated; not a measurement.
{"formula": "Cd2RhF8", "space_group": "C2/m", "property": "orbital make-up of the electronic states", "method": {"name": "r²SCAN, with Löwdin's projections of the states", "program": "our DFT code", "known_error": "In our tests on 61 crystals, our DFT code and VASP agreed within 0.05 eV on a centre and 1 point on a share nine times in ten, but another choice of orbitals often changes a share by 10 to 60% of itself, and typically moves a centre by 0.1 eV, or by 0.3 for an early metal's d and 0.7 for a metal's p."}, "notes": ["Our DFT code projects the states on free atoms' orbitals, made orthogonal by Löwdin's method, and our own script averages over energy, so counts and shares are approximate.", "A shell's centre is the mean energy of the middle 80% of its filled states, over all its element's atoms, and its marks are the means around their 10% and 90% points. Its count includes its share of the bonds, so a formally empty shell has one too.", "What a shell has below the lowest energy that is counted, as in the 2s bands of N, O and F, is left out, so its count can be short.", "In our tests against measurement (in arXiv:1505.05245 and arXiv:2007.11150), r²SCAN put the d states of Zn and Cd 1.6 to 3.2 eV too high.", "Energies are from the valence-band top, and states are counted down to −12 eV, or −17 for Cd 4d. A shell may have gaps between its marks, so its centre is a mean and needn't be a level. Weight in a distant band can pull a mark far out, and the centre too.", "The shares of the highest filled and the lowest empty state are means over any states that are degenerate with them. Those within 0.3 eV can differ, since a flatter band nearby can outweigh that state.", "The rest of the states lies in shells that aren't named, such as most elements' outer s, or in no orbital, as between the atoms. Most metals' empty p shells aren't projected on, so their neighbours' counts and shares take in part of that weight.", "The remaining notes are on the crystal's structure and ground state.", "r²SCAN can choose the wrong magnetic order, or give one to a crystal that really has none."], "caution": "The crystal's structure or ground state is in some doubt; see the notes after the results.", "values": {"filled_shells": {"Cd 4d": {"electrons_per_atom": 9.9, "centre_eV": -5.93, "lower_mark_eV": -6.7, "upper_mark_eV": -3.8}, "Rh 4d": {"electrons_per_atom": 6.6, "centre_eV": -3.25, "lower_mark_eV": -6.8, "upper_mark_eV": -0.2}, "F 2p": {"electrons_per_atom": 5.6, "centre_eV": -3.44, "lower_mark_eV": -6.2, "upper_mark_eV": -1.5}}, "shares_within_0.3_eV_of_the_valence_band_top_percent": {"Rh 4d": 59, "F 2p": 39, "the rest": 2}, "shares_within_0.3_eV_of_the_conduction_band_bottom_percent": {"Rh 4d": 65, "F 2p": 33, "the rest": 1}, "shares_of_the_highest_filled_state_percent": {"Rh 4d": 60, "F 2p": 39, "the rest": 1}, "shares_of_the_lowest_empty_state_percent": {"Rh 4d": 65, "F 2p": 33, "the rest": 2}, "other_spins_edge_below_the_valence_band_top_eV": 0.28, "other_spins_edge_above_the_conduction_band_bottom_eV": 1.74, "top_and_bottom_have_opposite_spins": false}, "structure": {"cell": {"a": 9.403, "b": 7.197, "c": 4.488, "beta": 109.19}, "sites": [["Cd", "4i", 0.3441, 0, 0.6417], ["Rh", "2a", 0, 0, 0], ["F", "4i", 0.1226, 0, 0.7444], ["F", "4i", 0.4077, 0, 0.1929], ["F", "8j", 0.1372, 0.1819, 0.2601]], "relaxed_in": "r²SCAN", "starting_structure": "a calculated one from the Alexandria database"}, "ground_state": {"method": "r²SCAN", "program": "our DFT code", "energy_above_hull_meV_per_atom": 9, "magnetic_order": "ferromagnetic", "kind_of_order_is_decided_in_this_method": false}, "notes_on_the_results": {"notes": ["The remaining notes are on the crystal's structure and ground state.", "The magnetic order is undecided, since the lowest states are too close to rank with confidence.", "A distortion to a lower symmetry strains the crystal by up to 1.2% and shifts atoms by up to 0.06 Å, which is averaged out in the structure that is given.", "Without a U, the gap in r²SCAN of a compound with moments on an open d shell can be several times too narrow.", "The ground state leaves out spin–orbit coupling, which is strong on Rh, and can change or remove the moments, and with them the order and any gap."]}, "run_times": {"this_property": ["Our DFT code, r²SCAN single point with density of states (22 atoms, 126 k-points, 650-point k-mesh for the density of states, spin-polarised): 3.7 min on 16 vCPUs (Intel Xeon)."]}}